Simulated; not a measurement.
{"formula": "TlZr2(PO4)3", "space_group": "R-3c", "property": "lattice thermal conductivity", "of": {"temperature_K": 600}, "method": {"name": "the phonons' Boltzmann equation with three-phonon, four-phonon and isotope scattering, and wave-like tunnelling between branches, on forces from r²SCAN", "program": "The DFT code, phono3py 4.13 and FourPhonon 1.3, with our own scripts for the force constants", "known_error": "In our tests near 300 K, some in PBEsol, crystals that were too anharmonic for this method or had imaginary modes came out at 0.3 to 4 times the measured value."}, "notes": ["The crystal is taken as perfectly ordered, and any mixing of its elements on one kind of site, as in a solid solution, would usually lower the conductivity, and greatly if their masses differ widely.", "Wavevectors q are in the reciprocal axes of the conventional cell.", "The vibrations are calculated without spin–orbit coupling, which can shift them with such heavy atoms.", "The remaining notes are on the crystal's structure and ground state.", "The gap in r²SCAN is typically 20 to 30% too narrow, by our tests.", "With spin–orbit coupling a gap in r²SCAN is usually too narrow, so it needn't be nearer the real one than the gap without."], "caution": "Some of these results are doubtful; see the notes after them.", "values": {"conductivity_W_per_m_K": null}, "structure": {"cell": {"a": 8.724, "c": 24.451}, "sites": [["Tl", "6b", 0, 0, 0], ["Zr", "12c", 0, 0, 0.1509], ["P", "18e", 0.285, 0, 0.25], ["O", "36f", 0.0264, 0.2016, 0.9009], ["O", "36f", 0.0525, 0.2132, 0.2006]], "relaxed_in": "r²SCAN", "starting_structure": "a guess, made by putting other elements into another crystal's structure, and relaxing or resizing it with learned potentials"}, "ground_state": {"method": "r²SCAN", "program": "dft", "energy_above_hull_meV_per_atom": 0, "magnetic_order": "none"}, "notes_on_the_results": {"notes": ["The conductivity isn't settled, since the calculation gives its phonons a mean width of 12.5% of their frequencies, which is too wide for the method, whose limit is 8%. That width may be the method's error, since the crystal has stiff bonds, with phonons up to 1215 cm⁻¹, and where such bonds swing, as in a molecular ion, this method can overstate four-phonon scattering. Without four-phonon scattering, whose calculated rates are unsure once they are so high, the mean width would be 5.3%. The fitted force constants give no imaginary phonon.", "The solution itself came to 1.06 W/(m K), as a mean over directions. That and the figures below may be far off, and count as no values. In our tests, crystals that were too anharmonic mostly came out at 0.4 to 0.9 times their measured conductivities, but CuI at 4 times. The force constants were fitted to the forces in 40 randomly displaced supercells, with Born charges found by perturbation theory with r²SCAN.", "By direction, the solution came to 1.04 W/(m K) in the plane of a and b, and 1.08 along c.", "The heat capacity is 2.41 MJ/(m³ K). In displacements as large as classical thermal motion's, the cubic forces are 18% of the harmonic ones. The strongest bonds set that figure, which says little of a loosely held atom. Over all the modes, most of which carry little heat, the phonons' widths are on average 12.5% of their frequencies, and would be 5.3% without four-phonon scattering. Four-phonon collisions make 37% of the scattering of those that carry the heat.", "Half of the heat is carried by phonons below 145 cm⁻¹, and nine tenths below 362, in a spectrum that reaches 1215 and whose widest gap runs from 644 to 1002. Half is carried by free paths of over 0.69 nm, in modes that hold 4.9% of the heat capacity. Half is carried by phonons that are faster than 2.3 km/s, and half by those that live longer than 0.31 ps. These medians follow whichever modes still carry the heat, so more scattering can raise them.", "By frequency, in steps of 50 cm⁻¹ from zero, the shares of the heat are 18, 19, 14, 17, 12, 2, 5, 6 and 1%, with 5% above 450. By branch, counted from the lowest at each wavevector, the first 6 carry 1, 2, 0, 0, 12 and 4%, and the other 102 together 81%.", "These are the 8 modes with the largest shares of the heat on this mesh of 225 wavevectors, each with its number of equivalent wavevectors, its frequency, speed and lifetime, and their joint share: branch 5 at q = (1/5, 0, 0), ×6, 34 cm⁻¹, 3.1 km/s, 2.3 ps, 3.5%; branch 8 at q = (1/5, 0, 0), ×6, 66 cm⁻¹, 5.5 km/s, 0.59 ps, 2.7%; branch 5 at q = (0, 0, 1/3), ×2, 31 cm⁻¹, 6.4 km/s, 2.7 ps, 2.5%; branch 5 at q = (1/5, 0, 1/3), ×6, 38 cm⁻¹, 2.5 km/s, 2.4 ps, 1.8%; branch 5 at q = (0, 1/5, 1/3), ×6, 35 cm⁻¹, 1.9 km/s, 3.0 ps, 1.3%; branch 6 at q = (1/5, 0, 1/3), ×6, 49 cm⁻¹, 3.6 km/s, 0.92 ps, 1.0%; branch 8 at q = (0, 1/5, 1), ×6, 67 cm⁻¹, 4.0 km/s, 0.69 ps, 0.9%; branch 7 at q = (1/5, 1/5, 4/3), ×12, 66 cm⁻¹, 3.5 km/s, 0.46 ps, 0.9%. The modes nearest Γ also stand for the longer waves that the mesh misses, so their shares, and those of the lowest frequencies, depend on the mesh. The four-phonon rates are sampled at random, so the lifetime and share of a mode that is scattered mostly that way can be far off.", "It would be 25% higher without four-phonon scattering, the same with one isotope of each element, and the same by relaxation times. Tunnelling between modes gives 73% of it, or 0.77 W/(m K), which is left out of the shares of the heat above. In grains of 100 nm, whose walls scatter every phonon, it is 1.05 W/(m K), or 99% as much. That includes 0.77 W/(m K) of tunnelling, which was calculated again with the walls' scattering added to the modes' widths. Of the heat in those grains, tunnelling aside, half is carried below 147 cm⁻¹ and nine tenths below 364, and the lowest three branches carry 3%. With tunnelling, the conductivity within such a grain is 1.04 W/(m K) along a, 1.04 along b and 1.07 along c. Tunnelling isn't calculated again for the mean values without four-phonon scattering and with one isotope of each element, but is held at 0.77 W/(m K).", "By the fitted force constants, the lowest optical mode at Γ is 26 cm⁻¹, moving the atoms mostly perpendicular to c, with 96% of its kinetic energy on Tl; and the lowest mode of the waves that double the cell, at q = (0, 1/2, 1), is 20 cm⁻¹, moving the atoms mostly perpendicular to c, with 96% of its kinetic energy on Tl. Under 40 cm⁻¹ the fit can be off by tens of cm⁻¹, and can hide a weak instability. A mode can be low because its atoms are heavy, so these shares needn't show which atom is held most loosely.", "At 600 K its phonons are strongly damped. Heat then also shifts their frequencies, which is left out, and can change the value by a third or more. The widths and the four-phonon share may be too high, and the conductivity too low, since the crystal has stiff bonds, with phonons up to 1215 cm⁻¹, and where such bonds swing, as in a molecular ion, this method can overstate four-phonon scattering.", "A separate calculation of its harmonic spectrum, by frozen waves, found no imaginary mode at its own wavevectors."]}, "run_times": {"this_property": ["Drawing of randomly displaced supercells: 3 s on 4 vCPUs (Intel Xeon).", "r²SCAN single point, 44 runs: from 8 s (108 atoms, 4 k-points) to 66 s (180 atoms, 4 k-points) on 16 vCPUs, summing to 21 min.", "r²SCAN DFPT permittivity and Born charges with their ground state (36 atoms, 25 k-points, further k-points of its own for the field's response): 27 s on 16 vCPUs (Intel Xeon).", "phono3py and FourPhonon, phonon Boltzmann transport with three-phonon scattering and randomly sampled four-phonon processes, after a fit of force constants to given forces (36 atoms, 225 three-phonon q-points): 8.4 min on 16 vCPUs (Intel Xeon).", "Together these used 8.1 vCPU-hours."]}}